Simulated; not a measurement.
{"material": "amorphous La₀.₇Si₀.₃O₁.₄₁N₀.₁₆ on GaN", "family": "amorphous insulators on GaN and silicon carbide", "design": {"channel": "GaN", "host": "La", "guest": "Si", "share": 0.3, "nitrogen": 0.1}, "what": "one cell of amorphous La₀.₇Si₀.₃O₁.₄₁N₀.₁₆", "formula": "La28N6O57Si12", "method": "Quenched from the melt with the learned potential PET-MAD, which also gave the vibrations, and relaxed with its cell in r²SCAN (our DFT code). The gap with vibrations is from one snapshot, so its difference from the gap at rest is noisy. A gap is at Γ. It passes over one filled level for every 20 anions, and up to as many empty ones that are spread over fewer than ten atoms. The optical permittivity is from r²SCAN in VASP.", "check_against_measurements": {"summary": "Barriers for holes were compared with 18 photoemission values from three groups, mostly of simple oxides on GaN. A change of insulator within one group's values was 0.63 eV off, against 1.03 eV for predicting no change, but among the metal oxides alone it was hardly better than predicting no change. Barriers for electrons failed the same check (1.6 eV off, no better than no change), and oxynitrides, the interface's own dipole and the other properties are unchecked.", "properties": {"barrier for holes": {"bar": "missed, with an error in a change of 0.63 eV, where 0.5 was allowed and predicting no change gives 1.03", "least_change_taken_as_resolved": "0.65 eV"}}, "failed": {"barrier for electrons": "an error in a change of 1.63 eV, against a bar of 0.50 and 1.60 for predicting no change"}}, "known_limit": "Against 12 measured cases on GaN and SiC, ten of this method's conduction edges were within about 0.8 eV, as often high as low. MgO's was about 3 eV too low, and that of an oxide of Al and Ti 1.5 eV too high. So a change in the barrier for electrons between insulators was no better than predicting none.", "caveats": ["By our own rule, a cell is partly crystallised if its cations' strongest Bragg peak is over half a perfect crystal's. Glassy ones have 0.15 to 0.4 of it, and some lie between.", "The hybrid's gaps of these glasses can miss those of real films by about 2 eV either way. Silica's is 9.9 eV against a measured 8.9 (Afanas'ev and Stesmans, 2000), and MgO's barriers on GaN are 2.3 eV for holes and 0.1 for electrons, against a measured 1.2 and 2.8 (Supardan and colleagues, 2019)."], "quench_ps": 13.8, "partly_crystallised": false, "density_g_cm3": 5.333, "optical_permittivity_zz": 3.862, "gap_ev": {"r2scan": 3.669, "hse06": 4.596, "dielectric_dependent_pbe0": 5.407, "dielectric_dependent_pbe0_with_vibrations": 5.305}, "cations": {"La": {"anions_around": 7.036, "median_bond_angstrom": 2.537}, "Si": {"anions_around": 4.0, "median_bond_angstrom": 1.646}}, "largest_force_left_ev_angstrom": 0.051, "structure_from_learned_potential": {"lattice_angstrom": [[11.765, 0.0, 0.0], [0.0, 11.765, 0.0], [0.0, 0.0, 11.765]], "sites_fractional": [["O", 0.7245, 0.9017, 0.3146], ["La", 0.4388, 0.1994, 0.3919], ["La", 0.5179, 0.1475, 0.7029], ["La", 0.1589, 0.088, 0.2329], ["O", 0.5764, 0.791, 0.0965], ["O", 0.9576, 0.0344, 0.7999], ["O", 0.2411, 0.7102, 0.439], ["La", 0.6979, 0.0923, 0.2296], ["La", 0.7724, 0.7938, 0.0632], ["Si", 0.7583, 0.6377, 0.5174], ["O", 0.0315, 0.8596, 0.5391], ["O", 0.3183, 0.0301, 0.3615], ["La", 0.2145, 0.9181, 0.4996], ["La", 0.9144, 0.9176, 0.3816], ["O", 0.3624, 0.2164, 0.5878], ["O", 0.6741, 0.7277, 0.5824], ["O", 0.7558, 0.6279, 0.1776], ["O", 0.8372, 0.1159, 0.3703], ["La", 0.5845, 0.6587, 0.2758], ["O", 0.7917, 0.9999, 0.9714], ["La", 0.0169, 0.069, 0.622], ["La", 0.7769, 0.9336, 0.7523], ["O", 0.5935, 0.4641, 0.2347], ["O", 0.1577, 0.6153, 0.9918], ["N", 0.63, 0.1329, 0.4688], ["Si", 0.5068, 0.3641, 0.1885], ["O", 0.0814, 0.8489, 0.0335], ["Si", 0.9234, 0.335, 0.2076], ["O", 0.5326, 0.3638, 0.0543], ["La", 0.7914, 0.3142, 0.755], ["N", 0.8397, 0.2367, 0.5671], ["O", 0.7948, 0.2843, 0.1898], ["La", 0.6981, 0.3538, 0.3827], ["N", 0.3282, 0.9308, 0.1537], ["O", 0.0337, 0.2519, 0.2055], ["O", 0.0662, 0.2792, 0.8734], ["O", 0.5141, 0.3691, 0.4565], ["La", 0.1354, 0.4399, 0.0565], ["O", 0.8073, 0.2266, 0.9535], ["O", 0.9297, 0.787, 0.1937], ["N", 0.293, 0.4528, 0.602], ["Si", 0.2654, 0.3129, 0.5792], ["La", 0.0183, 0.6675, 0.5818], ["O", 0.6156, 0.1147, 0.0329], ["Si", 0.265, 0.5348, 0.7203], ["O", 0.3928, 0.5672, 0.7651], ["La", 0.4939, 0.4149, 0.8743], ["O", 0.1768, 0.6416, 0.7132], ["O", 0.1735, 0.1124, 0.0224], ["La", 0.9814, 0.1133, 0.9803], ["O", 0.4079, 0.7723, 0.9576], ["N", 0.9472, 0.4477, 0.1192], ["Si", 0.3774, 0.7328, 0.4479], ["O", 0.0631, 0.5263, 0.4437], ["O", 0.4118, 0.9972, 0.8374], ["O", 0.9923, 0.4135, 0.7002], ["O", 0.1573, 0.5594, 0.2163], ["O", 0.436, 0.6084, 0.4256], ["O", 0.8705, 0.6699, 0.9514], ["La", 0.5115, 0.4991, 0.5829], ["O", 0.4296, 0.6328, 0.1322], ["O", 0.0808, 0.0557, 0.4242], ["O", 0.5126, 0.0198, 0.2631], ["O", 0.6589, 0.81, 0.8482], ["O", 0.5771, 0.6064, 0.9582], ["La", 0.6023, 0.9135, 0.4726], ["La", 0.9544, 0.5935, 0.2692], ["La", 0.7527, 0.6391, 0.7953], ["Si", 0.7743, 0.1276, 0.4965], ["O", 0.9098, 0.7547, 0.7367], ["O", 0.3764, 0.3645, 0.2345], ["La", 0.7413, 0.4601, 0.0636], ["Si", 0.4986, 0.6941, 0.0278], ["O", 0.582, 0.9555, 0.6643], ["La", 0.4695, 0.9687, 0.028], ["O", 0.6878, 0.1214, 0.8101], ["La", 0.0495, 0.7255, 0.8797], ["O", 0.8577, 0.6981, 0.4404], ["O", 0.2126, 0.3069, 0.4497], ["La", 0.2517, 0.1209, 0.839], ["Si", 0.0282, 0.8757, 0.1566], ["O", 0.5683, 0.2532, 0.25], ["La", 0.005, 0.3453, 0.4932], ["N", 0.4327, 0.8227, 0.3498], ["O", 0.3979, 0.2458, 0.8357], ["O", 0.4068, 0.7897, 0.5709], ["O", 0.9013, 0.3966, 0.3359], ["O", 0.1974, 0.4444, 0.811], ["O", 0.1955, 0.0139, 0.6709], ["Si", 0.3963, 0.9436, 0.2775], ["O", 0.9745, 0.0032, 0.1643], ["O", 0.5908, 0.3475, 0.7079], ["O", 0.7236, 0.4552, 0.8685], ["La", 0.4714, 0.8211, 0.7599], ["La", 0.257, 0.5015, 0.3746], ["La", 0.2526, 0.7381, 0.1321], ["O", 0.8112, 0.0005, 0.555], ["O", 0.1202, 0.8691, 0.2588], ["O", 0.8205, 0.5571, 0.6119], ["Si", 0.7205, 0.1186, 0.9458], ["O", 0.1576, 0.2708, 0.6677], ["O", 0.6782, 0.5545, 0.44], ["Si", 0.0972, 0.3572, 0.7667]]}, "structure_after_r2scan": {"lattice_angstrom": [[11.445, 0.501, 0.156], [0.501, 11.577, 0.024], [0.156, 0.024, 12.299]], "sites_fractional": [["O", 0.7529, 0.9086, 0.3089], ["La", 0.4453, 0.2143, 0.403], ["La", 0.5223, 0.136, 0.7002], ["La", 0.1608, 0.0685, 0.2392], ["O", 0.5566, 0.791, 0.1038], ["O", 0.9783, 0.1229, 0.7909], ["O", 0.2421, 0.7254, 0.4372], ["La", 0.7127, 0.0804, 0.2024], ["La", 0.7403, 0.7766, 0.0168], ["Si", 0.7569, 0.6337, 0.5239], ["O", 0.0393, 0.8841, 0.5583], ["O", 0.3245, 0.0451, 0.3723], ["La", 0.2342, 0.9322, 0.5097], ["La", 0.9235, 0.9341, 0.3927], ["O", 0.3709, 0.2721, 0.5951], ["O", 0.6463, 0.6153, 0.6085], ["O", 0.7524, 0.6286, 0.1682], ["O", 0.7985, 0.1363, 0.3735], ["La", 0.5819, 0.658, 0.2706], ["O", 0.8391, 0.9351, 0.9114], ["La", 0.0143, 0.0978, 0.6139], ["La", 0.7804, 0.8913, 0.7141], ["O", 0.5949, 0.4612, 0.219], ["O", 0.1601, 0.6272, 0.0004], ["N", 0.6091, 0.13, 0.5077], ["Si", 0.5036, 0.3621, 0.1931], ["O", 0.0817, 0.8934, 0.0269], ["Si", 0.9469, 0.3319, 0.1982], ["O", 0.4992, 0.3489, 0.0637], ["La", 0.793, 0.2682, 0.7719], ["N", 0.8305, 0.2559, 0.5595], ["O", 0.8161, 0.2887, 0.1787], ["La", 0.7201, 0.3532, 0.3573], ["N", 0.3228, 0.9302, 0.1858], ["O", 0.0553, 0.2375, 0.1621], ["O", 0.0911, 0.2978, 0.9009], ["O", 0.5439, 0.3751, 0.4474], ["La", 0.1507, 0.4446, 0.0578], ["O", 0.8007, 0.1631, 0.9681], ["O", 0.9231, 0.7741, 0.114], ["N", 0.2531, 0.4942, 0.6098], ["Si", 0.2465, 0.3495, 0.5913], ["La", 0.0501, 0.689, 0.5867], ["O", 0.6452, 0.0091, 0.0175], ["Si", 0.2521, 0.5569, 0.7364], ["O", 0.3868, 0.5518, 0.7769], ["La", 0.5012, 0.4034, 0.884], ["O", 0.1801, 0.684, 0.7403], ["O", 0.2247, 0.0864, 0.0], ["La", 0.0092, 0.1141, 0.9826], ["O", 0.3929, 0.7763, 0.9662], ["N", 0.9597, 0.4542, 0.1229], ["Si", 0.3842, 0.7286, 0.457], ["O", 0.0457, 0.5682, 0.4278], ["O", 0.4127, 0.9863, 0.8269], ["O", 0.9533, 0.4128, 0.7479], ["O", 0.1556, 0.571, 0.2157], ["O", 0.4429, 0.6002, 0.4268], ["O", 0.8629, 0.6232, 0.9394], ["La", 0.5003, 0.4742, 0.5938], ["O", 0.4145, 0.6359, 0.1416], ["O", 0.0788, 0.0543, 0.4096], ["O", 0.5245, 0.0172, 0.2766], ["O", 0.6708, 0.769, 0.8214], ["O", 0.5759, 0.6033, 0.9775], ["La", 0.6184, 0.92, 0.4602], ["La", 0.9412, 0.6056, 0.2534], ["La", 0.785, 0.5852, 0.7774], ["Si", 0.7571, 0.1452, 0.5056], ["O", 0.9228, 0.7324, 0.7387], ["O", 0.3769, 0.3725, 0.2583], ["La", 0.7518, 0.464, 0.0583], ["Si", 0.4837, 0.6949, 0.0402], ["O", 0.5861, 0.9245, 0.6516], ["La", 0.4225, 0.9798, 0.0215], ["O", 0.694, 0.0812, 0.806], ["La", 0.0309, 0.7329, 0.8995], ["O", 0.7837, 0.7705, 0.5157], ["O", 0.1901, 0.3346, 0.472], ["La", 0.2532, 0.1357, 0.8207], ["Si", 0.9915, 0.8871, 0.1317], ["O", 0.5776, 0.2476, 0.2493], ["La", 0.9772, 0.3982, 0.5126], ["N", 0.4464, 0.8283, 0.3748], ["O", 0.4049, 0.244, 0.8405], ["O", 0.3947, 0.7713, 0.5822], ["O", 0.9396, 0.3744, 0.3271], ["O", 0.1666, 0.4781, 0.8173], ["O", 0.2103, 0.0489, 0.651], ["Si", 0.4074, 0.9467, 0.2935], ["O", 0.9235, 0.0147, 0.1492], ["O", 0.5951, 0.3266, 0.7176], ["O", 0.7193, 0.4202, 0.8782], ["La", 0.4754, 0.802, 0.7587], ["La", 0.2468, 0.517, 0.3733], ["La", 0.2318, 0.7439, 0.1356], ["O", 0.8219, 0.0215, 0.557], ["O", 0.0685, 0.8645, 0.2425], ["O", 0.869, 0.5648, 0.5849], ["Si", 0.7426, 0.0483, 0.9283], ["O", 0.148, 0.3011, 0.6837], ["O", 0.7429, 0.5747, 0.4046], ["Si", 0.082, 0.3744, 0.791]]}, "run_times": ["r²SCAN and HSE06 on the channel's crystal in our DFT code (4 atoms): 11 s on 16 vCPUs (Intel Xeon).", "melt, quench and vibrations of the glass with PET-MAD, 6 runs (103 atoms): 1,411 to 2,425 s each on 4 vCPUs (AMD EPYC).", "r²SCAN relaxation of the glass in our DFT code, 6 runs (103 atoms): 121 to 479 s each on 16 vCPUs (AMD EPYC).", "levels of the glass in our DFT code, once with HSE06 and twice with dielectric-dependent PBE0, 6 runs (103 atoms): 259 to 692 s each on 16 vCPUs (AMD EPYC, Intel Xeon).", "melt and quench of the insulator on the channel with PET-MAD, 10 runs (279 atoms): 893 to 1,565 s each on 16 vCPUs (AMD EPYC, Intel Xeon).", "r²SCAN relaxation of the stack in our DFT code, 10 runs (369 atoms): 496 to 1,208 s each on 16 vCPUs (AMD EPYC, Intel Xeon)."]}